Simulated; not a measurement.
{"material": "amorphous HfO₂", "defect": "interstitial Cu", "method": "These results are calculated by density functional theory, in the hybrid HSE06 unless a key names another functional. The film is modelled by 6 periodic cells, with no surface, which were chosen from 12 for a low energy and a wide gap. First the learned potential PET-MAD-S 1.6 quenched them from the melt at about 70 K/ps, with springs to keep hot anions from pairing. r²SCAN then aged each by keeping whichever of over 100 local disturbances lowered it, and r²SCAN+rVV10 relaxed it to zero stress. Plain r²SCAN then relaxed its atoms once more. Each site is a random hollow of a cell. The film only relaxes about the defect, and isn't melted or annealed with it, so an impurity that was there during growth may be bonded otherwise. The search can move the defect by a bond or more, and to another place at each charge. Our plane-wave PAW DFT code relaxed each charge at fixed volume and spin, first in r²SCAN (500 eV) from distorted starts and from the neighbouring charges' structures, and then in HSE06 (450 eV) from the best of those, at Γ. Spin–orbit coupling and zero-point motion are left out. Charged cells have Kumagai and Oba's correction, and vertical levels that of Gake et al., both in our own code, with the film's dielectric constants from perturbation theory in r²SCAN, at Γ in one to three of its cells.", "known_error": "In our tests, mostly on vacancies, H and main-group guests in oxides and nitrides, a site's thermodynamic level in HSE06 moved by 0.05 eV in VASP at the same structures (root mean square), by 0.2 in a cell four times as large, and by 0.2 with 60% more starts, which moved a mean of six sites by 0.1. Most hardly moved, and a few by 1 eV or more. Those starts moved HSE06's vertical levels by 0.4 eV, and formation energies in both HSE06 and r²SCAN by 0.2, apart from two sites in Si₃N₄. Where we compared them, HSE06's gaps of such cells lay from about 1.5 eV under measured ones (SiO₂ and AlN) to about 1 over (Nb₂O₅), so whether a level near an edge is in a real film's gap isn't settled.", "check_against_measurements": "In HSE06, eleven vertical levels in amorphous oxides were 0.9 eV from measured absorption, photoemission and detrapping energies (root mean square), which misses our bar of 0.6, though an absorption also has the attraction that these leave out. The error in a change was 1.2 eV, against 2.1 for predicting none. HSE06's thermodynamic levels in two silicate glasses failed against redox potentials in melts: under 80% of pairs were in order, and changes were worse than predicting none. A melt compensates each charge and these cells don't, and the errors follow the defect's charge, by about 1 eV for each unit.", "definitions": "A level is the Fermi level at which two relaxed charges are equal in energy, whatever barrier lies between them. A vertical level keeps the atoms of its first charge, and has no attraction between electron and hole. Each method's edges are its own highest filled and lowest empty levels of the same cell with nothing added. They can be tail states, and they and the film's own traps can lie on the miscoordinated atoms that a fast quench leaves. U is the level at which a charge gains an electron less that at which it loses one. It is given only at sites where every carrier is on or beside the defect, and the spin on the Cu changes in both steps with no bond between anions made or broken, so its mean needn't be the difference of the mean levels. A carrier counts as spread if under about half of it lies in a sphere of 15 atoms' volume. So small a cell can't hold a shallow, hydrogen-like state. A state with no unpaired electron is spin-restricted. Each method has its own state of each charge, which is the lowest that it found, except that one with a spread carrier has to be 0.7 eV lower to count, and one with a carrier trapped elsewhere 0.5 eV. Charges that weren't tried can be lower, as the film itself can trap further carriers. A bond is any contact within 0.45 Å of the covalent radii's sum that no third atom bridges at over 80°. Formation energies have the Fermi level at the method's own valence edge, and exchange atoms with fcc Cu. They leave out what the glass itself gained, where undoing the defect shows a gain. If the Cu held all the change, its formal valence would be the charge. An atom's spin or share is that in its Voronoi cell.", "charges_tried": ["+3", "+2", "+1", "0", "−1"], "site": "4 of 6", "place_angstrom": [5.65, 1.64, 6.66], "the_host_cells_atoms_by_number_of_bonds_in_r2scan": {"Hf": {"5": 1, "6": 12, "7": 23}, "O": {"2": 1, "3": 48, "4": 23}}, "structure_before_relaxing_made_from_the_r2scan_host": {"lattice_angstrom": [[10.731, 0.354, -0.204], [0.352, 11.184, -0.263], [-0.196, -0.263, 11.079]], "positions_angstrom": {"Hf1": [8.15, 4.39, 10.36], "Hf2": [6.52, 8.17, 0.96], "Hf3": [5.05, 9.75, 4.28], "Hf4": [5.68, 4.62, 1.51], "Hf5": [9.13, 2.59, 6.93], "Hf6": [9.93, 0.0, 9.22], "Hf7": [9.82, 0.9, 3.98], "Hf8": [9.76, 9.43, 1.29], "Hf9": [4.0, 7.22, 2.78], "Hf10": [4.37, 0.43, 7.4], "Hf11": [1.1, 4.89, 3.71], "Hf12": [6.21, 9.71, 9.57], "Hf13": [2.88, 9.16, 7.96], "Hf14": [6.88, 1.65, 9.15], "Hf15": [8.8, 4.62, 2.67], "Hf16": [0.75, 5.02, 8.54], "Hf17": [2.84, 2.95, 1.49], "Hf18": [4.22, 3.53, 9.6], "Hf19": [8.93, 1.56, 1.19], "Hf20": [5.09, 0.73, 1.25], "Hf21": [7.72, 10.66, 6.11], "Hf22": [0.79, 6.07, 0.69], "Hf23": [3.02, 6.62, 5.92], "Hf24": [1.5, 8.84, 3.81], "Hf25": [3.48, 6.77, 10.52], "Hf26": [1.32, 0.41, 6.57], "Hf27": [8.81, 7.66, 9.38], "Hf28": [3.44, 3.35, 5.3], "Hf29": [8.58, 8.11, 4.08], "Hf30": [6.67, 1.88, 3.67], "Hf31": [6.2, 4.93, 4.94], "Hf32": [9.03, 5.56, 6.01], "Hf33": [1.25, 0.03, 1.23], "Hf34": [10.7, 8.42, 6.75], "Hf35": [1.67, 1.64, 9.66], "Hf36": [5.88, 6.75, 8.15], "O37": [5.63, 9.95, 0.49], "O38": [5.1, 6.67, 1.01], "O39": [7.47, 6.11, 9.5], "O40": [10.81, 1.42, 2.28], "O41": [2.19, 3.48, 8.79], "O42": [7.95, 0.95, 5.09], "O43": [9.07, 11.05, 2.36], "O44": [10.54, 1.93, 5.62], "O45": [8.76, 2.49, 3.21], "O46": [7.03, 6.04, 6.59], "O47": [2.13, 6.72, 3.82], "O48": [0.91, 9.97, 7.49], "O49": [4.83, 2.74, 2.04], "O50": [7.5, 5.55, 1.09], "O51": [7.88, 6.13, 4.14], "O52": [3.53, 10.28, 5.97], "O53": [2.49, 0.38, 8.3], "O54": [5.38, 7.78, 9.98], "O55": [5.5, 0.1, 5.78], "O56": [1.67, 4.58, 1.75], "O57": [1.22, 2.21, 0.44], "O58": [6.34, -0.13, 8.14], "O59": [2.55, 7.16, 1.2], "O60": [5.06, 2.26, 8.2], "O61": [8.18, 8.28, 2.1], "O62": [4.12, 7.58, 7.42], "O63": [6.98, 1.55, 1.65], "O64": [10.22, 4.3, 7.11], "O65": [2.44, 3.2, 3.6], "O66": [2.91, 1.73, 6.24], "O67": [9.73, 9.28, 8.5], "O68": [1.78, 5.71, 10.11], "O69": [10.23, 11.03, 0.0], "O70": [3.05, 0.75, 1.72], "O71": [9.72, 6.76, 7.74], "O72": [7.91, 3.78, 5.74], "O73": [10.1, 5.19, 10.02], "O74": [3.5, 1.85, 10.62], "O75": [8.49, 0.78, 7.7], "O76": [9.36, 9.54, 5.64], "O77": [4.84, 5.41, 3.28], "O78": [4.58, 10.01, 8.48], "O79": [1.73, 8.3, 5.84], "O80": [1.09, 10.66, 4.57], "O81": [3.34, 9.27, 3.18], "O82": [6.86, 3.97, 3.11], "O83": [3.91, 4.5, 0.41], "O84": [5.89, 0.49, 10.49], "O85": [5.64, 8.46, 2.71], "O86": [1.08, 9.51, 1.84], "O87": [5.39, 2.95, 4.89], "O88": [10.1, 4.61, 4.29], "O89": [6.19, 3.38, 10.49], "O90": [7.15, 8.39, 8.21], "O91": [10.33, 7.99, -0.09], "O92": [2.65, 8.36, 9.71], "O93": [4.42, 7.64, 4.81], "O94": [6.98, 9.12, 4.89], "O95": [10.78, 1.75, 8.21], "O96": [1.06, -0.29, 10.27], "O97": [4.49, 5.06, 6.08], "O98": [8.91, 12.51, 9.95], "O99": [8.02, 9.16, -0.31], "O100": [4.52, 5.47, 9.13], "O101": [-0.42, 8.39, 3.39], "O102": [1.52, 6.6, 7.56], "O103": [5.43, 0.21, 3.24], "O104": [2.0, 4.79, 5.6], "O105": [8.94, 3.34, 11.97], "O106": [10.29, 6.02, 2.15], "O107": [8.04, 3.32, 8.59], "O108": [10.03, 7.14, 5.25], "Cu109": [5.65, 1.64, 6.66]}}, "gap_in_hse06_ev": 5.55, "gap_in_r2scan_ev": 4.42, "levels": [{"charges": "+3/+2", "above_valence_edge_in_hse06_ev": 0.44, "below_conduction_edge_in_hse06_ev": 5.11, "above_valence_edge_in_r2scan_ev": 0.15}, {"charges": "+2/+1", "above_valence_edge_in_hse06_ev": 1.85, "below_conduction_edge_in_hse06_ev": 3.7, "above_valence_edge_in_r2scan_ev": 1.14}, {"charges": "+1/0", "above_valence_edge_in_hse06_ev": 4.28, "below_conduction_edge_in_hse06_ev": 1.27, "above_valence_edge_in_r2scan_ev": 3.46}, {"charges": "0/−1", "above_valence_edge_in_hse06_ev": 4.11, "below_conduction_edge_in_hse06_ev": 1.44, "above_valence_edge_in_r2scan_ev": 3.32}, {"charges": "+1/−1", "above_valence_edge_in_hse06_ev": 4.2, "below_conduction_edge_in_hse06_ev": 1.35, "above_valence_edge_in_r2scan_ev": 3.39}], "vertical_levels": [{"from_charge": "+3", "to_charge": "+2", "above_valence_edge_in_hse06_ev": 2.03, "below_conduction_edge_in_hse06_ev": 3.52}, {"from_charge": "+2", "to_charge": "+3", "above_valence_edge_in_hse06_ev": -0.79, "below_conduction_edge_in_hse06_ev": 6.34, "notes_on_hse06": ["Here it lies within the valence band."]}, {"from_charge": "+2", "to_charge": "+1", "above_valence_edge_in_hse06_ev": 3.61, "below_conduction_edge_in_hse06_ev": 1.94}, {"from_charge": "+1", "to_charge": "+2", "above_valence_edge_in_hse06_ev": 0.43, "below_conduction_edge_in_hse06_ev": 5.13}, {"from_charge": "0", "to_charge": "+1", "above_valence_edge_in_hse06_ev": 3.0, "below_conduction_edge_in_hse06_ev": 2.55}, {"from_charge": "−1", "to_charge": "0", "above_valence_edge_in_hse06_ev": 2.97, "below_conduction_edge_in_hse06_ev": 2.58}], "u_by_charge_in_hse06_ev": {"+2": 1.41, "+1": 2.44, "0": -0.18}, "states_in_hse06": [{"charge": "+3", "unpaired_electrons": 0, "carriers": "on or beside the defect", "lowest_of_the_charges_tried_at_fermi_levels": "below 0.44 eV", "formation_energy_in_r2scan_ev": -2.33, "correction_included_in_hse06_ev": 1.26, "bonds_of_the_added_Cu": "O at 1.79, O at 1.81, O at 1.82, O at 1.89 Å", "other_minima": [{"uncorrected_energy_over_this_in_hse06_ev": 0.07, "unpaired_electrons": 2, "carriers": "some trapped elsewhere in the film"}], "unpaired_electrons_tried_in_either_method": [0, 2], "starts": {"HSE06": 2, "r²SCAN": 21}, "largest_force_ev_per_angstrom": 0.037, "relaxed_positions_of_atoms_that_moved_over_0.15_angstrom": {"Hf3": [5.16, 9.89, 4.24], "Hf4": [5.6, 4.53, 1.42], "Hf5": [9.33, 2.35, 6.92], "Hf6": [10.13, -0.22, 9.07], "Hf7": [9.92, 0.94, 3.86], "Hf13": [2.99, 9.13, 7.81], "Hf14": [6.56, 1.81, 9.42], "Hf15": [8.74, 4.76, 2.75], "Hf17": [2.78, 2.96, 1.67], "Hf18": [4.06, 3.72, 9.44], "Hf19": [8.93, 1.77, 1.13], "Hf20": [5.23, 0.69, 1.41], "Hf26": [1.41, 0.32, 6.45], "Hf27": [8.88, 7.53, 9.44], "Hf30": [6.86, 2.07, 3.78], "Hf31": [5.88, 5.43, 4.74], "Hf35": [1.89, 1.52, 9.51], "O40": [10.85, 1.57, 2.15], "O42": [8.13, 0.93, 5.15], "O43": [9.06, 11.24, 2.21], "O44": [10.68, 1.93, 5.5], "O46": [6.94, 5.9, 6.58], "O52": [3.68, 10.33, 5.84], "O53": [2.5, 0.11, 8.18], "O55": [5.59, 0.21, 5.85], "O57": [1.52, 2.23, 0.27], "O58": [6.38, 0.1, 8.25], "O60": [5.21, 2.62, 7.84], "O62": [4.19, 7.56, 7.27], "O63": [6.98, 1.86, 1.74], "O64": [10.1, 4.21, 7.23], "O65": [2.33, 3.12, 3.68], "O67": [9.94, 9.07, 8.56], "O69": [10.11, 11.29, -0.22], "O70": [3.15, 0.74, 1.59], "O72": [7.95, 3.56, 5.66], "O73": [10.0, 5.35, 10.05], "O74": [3.98, 1.63, 9.65], "O75": [8.78, 0.52, 7.73], "O77": [4.53, 5.21, 3.08], "O78": [4.74, 9.95, 8.36], "O81": [3.4, 9.15, 3.34], "O82": [6.77, 4.13, 3.17], "O83": [3.81, 4.23, 0.29], "O84": [6.22, 0.37, 10.76], "O87": [5.5, 3.07, 5.09], "O89": [6.04, 3.56, 10.45], "O93": [4.68, 7.09, 4.73], "O95": [10.96, 1.67, 8.1], "O98": [8.7, 13.4, 9.99], "O100": [4.45, 5.61, 9.09], "O101": [-0.48, 8.58, 3.39], "O103": [5.57, 0.26, 3.34], "O105": [9.13, 3.55, 12.13], "O106": [10.28, 6.13, 2.27], "O107": [7.64, 3.07, 8.06], "Cu109": [6.5, 3.19, 6.69]}}, {"charge": "+2", "unpaired_electrons": 1, "carriers": "on or beside the defect", "lowest_of_the_charges_tried_at_fermi_levels": "above 0.44 eV and below 1.85 eV", "formation_energy_in_r2scan_ev": -2.18, "correction_included_in_hse06_ev": 0.71, "bonds_of_the_added_Cu": "O at 1.92, O at 1.95, O at 2.02, O at 2.04 Å", "atoms_with_most_spin": [{"atom": "Cu109", "spin": 0.67}, {"atom": "O72", "spin": 0.12, "from_the_added_atom_angstrom": 1.9, "bonds": "Cu at 1.92, Hf at 2.11, Hf at 2.13, Hf at 2.86 Å"}, {"atom": "O107", "spin": 0.1, "from_the_added_atom_angstrom": 2.0, "bonds": "Cu at 1.95, Hf at 2.09, Hf at 2.21, Hf at 2.40 Å"}], "other_minima": [{"uncorrected_energy_over_this_in_hse06_ev": 0.15, "unpaired_electrons": 1}], "unpaired_electrons_tried_in_either_method": [1], "starts": {"HSE06": 3, "r²SCAN": 14}, "largest_force_ev_per_angstrom": 0.018, "relaxed_positions_of_atoms_that_moved_over_0.15_angstrom": {"Hf3": [5.15, 9.98, 4.14], "Hf5": [9.26, 2.48, 6.91], "Hf6": [10.09, -0.16, 9.13], "Hf19": [8.95, 1.74, 1.18], "Hf30": [6.76, 2.04, 3.71], "Hf31": [5.89, 5.39, 4.75], "O42": [8.11, 1.01, 5.19], "O52": [3.69, 10.28, 5.89], "O55": [5.61, 0.28, 5.73], "O60": [5.18, 2.34, 8.08], "O63": [6.98, 1.76, 1.67], "O67": [9.85, 9.15, 8.54], "O69": [10.1, 11.22, -0.15], "O74": [3.62, 1.78, 10.54], "O75": [8.57, 0.72, 7.89], "O77": [4.57, 5.24, 3.1], "O81": [3.37, 9.17, 3.37], "O82": [6.79, 4.12, 3.16], "O84": [6.1, 0.44, 10.54], "O87": [5.48, 3.07, 5.04], "O93": [4.68, 7.07, 4.76], "O95": [10.89, 1.66, 8.12], "O97": [4.4, 4.94, 6.17], "O98": [8.89, 13.24, 10.02], "O105": [9.09, 3.52, 12.12], "O107": [7.72, 3.33, 8.26], "Cu109": [6.43, 3.31, 6.8]}}, {"charge": "+1", "unpaired_electrons": 0, "carriers": "on or beside the defect", "lowest_of_the_charges_tried_at_fermi_levels": "above 1.85 eV and below 4.20 eV", "formation_energy_in_r2scan_ev": -1.04, "correction_included_in_hse06_ev": 0.27, "bonds_of_the_added_Cu": "O at 1.94, O at 1.95, O at 2.16 Å", "unpaired_electrons_tried_in_either_method": [0, 2], "starts": {"HSE06": 1, "r²SCAN": 13}, "largest_force_ev_per_angstrom": 0.008, "relaxed_positions_of_atoms_that_moved_over_0.15_angstrom": {"Hf3": [5.14, 9.96, 4.14], "Hf31": [5.88, 5.3, 4.76], "O72": [7.91, 3.67, 5.89], "O77": [4.59, 5.25, 3.06], "O81": [3.38, 9.12, 3.43], "O93": [4.67, 7.01, 4.76], "O97": [4.38, 4.89, 6.17], "O107": [8.17, 3.29, 8.7], "Cu109": [6.26, 3.11, 6.76]}}, {"charge": "0", "unpaired_electrons": 1, "carriers": "on or beside the defect", "formation_energy_in_r2scan_ev": 2.42, "bonds_of_the_added_Cu": "O at 2.05, O at 2.07, O at 2.09 Å", "atoms_with_most_spin": [{"atom": "Cu109", "spin": 0.3}, {"atom": "Hf14", "spin": 0.17, "from_the_added_atom_angstrom": 2.8, "bonds": "O at 2.02, O at 2.06, O at 2.10, O at 2.14, O at 2.21, O at 2.27, O at 2.64 Å"}, {"atom": "Hf5", "spin": 0.12, "from_the_added_atom_angstrom": 2.8, "bonds": "O at 2.07, O at 2.07, O at 2.08, O at 2.10, O at 2.10, O at 2.30, O at 2.73 Å"}], "unpaired_electrons_tried_in_either_method": [1], "starts": {"HSE06": 1, "r²SCAN": 12}, "largest_force_ev_per_angstrom": 0.015, "relaxed_positions_of_atoms_that_moved_over_0.15_angstrom": {"Hf3": [5.16, 9.96, 4.18], "Hf13": [2.95, 9.11, 7.83], "Hf23": [3.0, 6.46, 5.93], "Hf31": [5.92, 5.24, 4.81], "O52": [3.75, 10.18, 5.94], "O55": [5.57, 0.28, 5.74], "O67": [9.86, 9.17, 8.57], "O75": [8.76, 0.56, 7.65], "O77": [4.61, 5.23, 3.08], "O81": [3.39, 9.11, 3.44], "O86": [1.15, 9.57, 1.99], "O93": [4.68, 6.97, 4.78], "O97": [4.38, 4.85, 6.18], "O98": [8.87, 12.31, 9.93], "O102": [1.48, 6.45, 7.52], "O107": [8.26, 3.26, 8.77], "Cu109": [6.31, 2.77, 6.66]}}, {"charge": "−1", "unpaired_electrons": 0, "carriers": "on or beside the defect", "lowest_of_the_charges_tried_at_fermi_levels": "above 4.20 eV", "formation_energy_in_r2scan_ev": 5.74, "correction_included_in_hse06_ev": -0.09, "bonds_of_the_added_Cu": "O at 2.06, O at 2.15, Hf at 2.66, Hf at 2.69, Hf at 2.98 Å", "unpaired_electrons_tried_in_either_method": [0], "starts": {"HSE06": 1, "r²SCAN": 11}, "largest_force_ev_per_angstrom": 0.014, "relaxed_positions_of_atoms_that_moved_over_0.15_angstrom": {"Hf3": [5.19, 9.95, 4.09], "Hf13": [2.94, 9.13, 7.81], "Hf20": [5.05, 0.81, 1.1], "Hf21": [7.76, 10.82, 6.1], "Hf30": [6.68, 1.99, 3.52], "Hf31": [5.96, 5.21, 4.83], "O42": [7.95, 0.9, 4.86], "O60": [4.84, 2.24, 8.34], "O67": [9.86, 9.17, 8.57], "O73": [10.04, 5.35, 10.05], "O75": [8.87, 0.5, 7.54], "O77": [4.63, 5.22, 3.1], "O78": [4.67, 9.91, 8.37], "O81": [3.41, 9.1, 3.45], "O84": [5.75, 0.51, 10.37], "O93": [4.71, 6.98, 4.78], "O97": [4.4, 4.86, 6.18], "O98": [8.81, 12.28, 9.87], "O107": [8.26, 3.27, 8.78], "Cu109": [6.47, 2.46, 6.5]}}]}